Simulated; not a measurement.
{"material": "amorphous SiO₂/largely crystalline HfO₂ with an oxide layer of 75% Zr and 25% Pr", "family": "dipole layers between amorphous silica and largely crystalline hafnia", "design": {"dopant": "Pr", "codopant": "Zr", "share": 75}, "added_cations_1e14_per_cm2": {"Pr": 1.81, "Zr": 5.44}, "method": "Learned potentials made this structure. NEP89 quenched the two films, and PET-MAD relaxed them, and then, with every mass set to 25 u, melted the middle of the stack at 5000 K, held it at 3200 K for 4.5 ps, cooled it to 1400 K in 9 ps and then to 100 K, and relaxed it. r²SCAN in our DFT code at 500 eV (PAW, Γ point, dipole correction) then relaxed it for up to 12 steps, towards 0.12 eV/Å. Atoms tagged 0 stayed where the potentials put them, and those tagged 2 moved as one body. The undoped stacks' and crystalline oxides' values were calculated beforehand in our DFT code, with the same PAW files. A threshold shift is the vacuum step of a blank, which is the same stack with a layer of HfO₂, less this stack's. The learned potential is poor for open 4f shells, so it melted La in place of Pr, and only the DFT relaxation tells the two apart. There Pr is trivalent, with its 4f electrons held in the core, so their levels are left out of the gap.", "check_against_measurements": "This method missed its check: for six elements, differences between mean shifts were 0.32 V off, where 0.25 was allowed and predicting no change gives 0.44. That supports a large change's direction, and not its size. The other quantities are unchecked. No measured shift was compared for Pr. No measured shift was compared for Zr.", "limits": "There is no silicon channel, gate metal or fixed charge, and the layer was put at the interface by hand. The potentials have no explicit long-range electrostatics. PET-MAD's energies favour large dipoles more than r²SCAN's do, so it probably exaggerates differences between layers. The slab's free faces can set its gap. The melt's height is fixed by an assumed volume for each oxide, which the added thickness mostly repeats.", "note": "This is one small glass. Its step scatters from glass to glass by 0.6 to 1.2 V, depending on the layer, so only the mean of many is a prediction. A state's shares are as our DFT code divides it among the atoms, and another division would give other shares.", "caution": "Some of these results are doubtful; see the notes after them.", "zero_of_the_shifts": "The blank only adds HfO₂ to HfO₂, which should shift nothing, yet its vacuum step lies 0.26 ± 0.05 V from that of the stack with no layer, for an unknown cause. So the zero of these shifts is unsure by about that much, and those from the blank were mostly more negative than the measured ones.", "threshold_shift_of_all_cells_V": {"mean": -0.261, "standard_error": 0.068, "cells": 128, "mean_from_the_stack_with_no_layer": 0.004}, "r2SCAN": {"vacuum_step_hafnia_less_silica_eV": -1.805, "slab_gap_eV": 4.071, "highest_filled_state_shares": {"O": 0.95, "Si": 0.0, "Hf": 0.05, "Zr": 0.0, "Pr": 0.0}, "lowest_empty_state_shares": {"O": 0.38, "Si": 0.01, "Hf": 0.22, "Zr": 0.37, "Pr": 0.02}, "threshold_shift_V": 0.305, "largest_force_left_eV_per_angstrom": 0.107, "dopants": {"Pr": {"effective_coordination_number": 6.01, "oxygen_bond_angstrom": 2.466, "share_of_its_oxygens_on_Si": 0.23, "share_of_its_oxygens_on_Hf": 0.62}, "Zr": {"effective_coordination_number": 5.29, "oxygen_bond_angstrom": 2.088, "share_of_its_oxygens_on_Si": 0.36, "share_of_its_oxygens_on_Hf": 0.5}}, "Si_O_Si_bridges": 41, "oxygens_on_one_Si": 14, "O_O_bonds": 0}, "structure_from_the_learned_potentials": {"cell_angstrom": [10.5, 10.5, 29.0], "elements": "O Si O O O O Si O O O Si O O O Si O O Si O Si O Si O O O Si O Si Si O Si Si O O O O Si O O O O O Si O O O O O Si Si Si Si O O O O O O O O Si O O Si Si Si O O Si O Si O O Hf O Hf Hf Hf Hf O Hf O Hf Hf O O Hf O Hf O Hf O Hf O O Hf O O O Hf O Hf O O O O O O O O O O Hf O O O O O O O O O O O Hf Hf Hf O Hf O O Hf O O O O Hf O Hf O Hf O O O O O O O O O O O O O Zr O Zr Zr O Zr Pr O Zr Zr O Pr O", "tags": "01010000100110100100010101110100001000111101111011010101101111101001001111221122122112121211222211111221222112212122211112221221111212111222212111111111111111111111111", "positions_angstrom": [[2.121, 7.28, 5.079], [4.309, 1.586, 10.994], [10.264, 1.556, 7.814], [5.7, 3.945, 14.45], [2.691, 8.242, 7.569], [8.355, 8.876, 6.634], [4.831, 10.38, 5.963], [0.05, 10.174, 5.853], [7.311, 0.883, 12.756], [6.27, 8.581, 8.202], [0.687, 0.964, 6.59], [4.107, 0.656, 12.292], [1.102, 2.403, 9.957], [10.127, 7.461, 5.45], [2.495, 2.795, 16.617], [0.096, 8.623, 7.866], [5.405, 4.219, 6.229], [6.107, 7.058, 9.044], [1.073, 3.748, 7.419], [0.381, 2.865, 8.573], [3.674, 9.359, 5.384], [8.777, 3.341, 10.489], [3.021, 3.514, 5.556], [7.727, 4.264, 16.459], [0.8, 4.905, 5.095], [5.196, 7.582, 12.063], [1.699, 3.952, 15.758], [4.848, 5.224, 14.035], [0.868, 6.426, 5.663], [7.677, 6.649, 9.176], [1.425, 3.586, 5.844], [3.498, 0.993, 8.185], [4.831, 1.484, 5.489], [4.603, 10.494, 7.555], [5.838, 1.37, 10.561], [6.742, 6.724, 6.472], [9.913, 8.779, 6.404], [4.023, 2.496, 7.788], [3.412, 0.944, 9.792], [2.012, 5.063, 11.223], [6.351, 8.524, 12.75], [7.759, 4.591, 10.722], [6.857, 8.356, 6.716], [0.878, 7.19, 12.294], [7.557, 1.744, 15.621], [9.54, 3.657, 9.096], [10.044, 5.909, 10.397], [1.055, 6.288, 7.282], [1.017, 6.332, 10.931], [8.439, 6.048, 10.464], [1.317, 7.613, 8.172], [7.792, 8.658, 11.986], [0.813, 2.128, 5.441], [2.198, 10.143, 13.635], [2.126, 0.716, 7.333], [5.856, 4.309, 18.13], [3.955, 3.153, 11.353], [6.137, 9.443, 5.72], [8.281, 1.791, 10.38], [1.587, 7.263, 9.725], [3.756, 9.878, 13.182], [1.873, 2.836, 12.818], [3.851, 8.452, 12.347], [5.452, 5.758, 6.842], [7.239, 0.817, 11.141], [3.242, 7.932, 6.051], [4.287, 6.706, 6.236], [5.405, 7.373, 10.472], [4.372, 2.923, 6.244], [5.309, 5.519, 8.449], [2.787, 3.976, 12.166], [8.168, 7.139, 11.621], [4.653, 9.775, 20.204], [6.148, 3.051, 16.212], [2.572, 3.358, 21.9], [4.323, 4.772, 22.386], [4.386, 5.747, 18.699], [9.561, 3.142, 19.77], [4.322, 10.02, 22.399], [6.077, 5.884, 22.105], [6.042, 8.256, 19.813], [9.571, 3.355, 21.904], [0.822, 4.77, 22.386], [2.376, 9.794, 15.768], [2.336, 7.906, 15.033], [2.572, 0.632, 22.103], [9.448, 8.394, 19.905], [4.321, 8.646, 23.871], [0.692, 0.347, 18.55], [7.818, 3.397, 23.858], [4.536, 0.339, 18.581], [7.798, 4.477, 20.074], [9.573, 2.104, 23.488], [2.572, 8.606, 21.916], [4.319, 3.4, 23.856], [0.823, 10.018, 22.399], [9.545, 1.635, 18.014], [10.485, 7.132, 18.788], [2.755, 6.079, 17.57], [0.877, 5.487, 18.306], [4.47, 7.071, 20.065], [7.824, 4.77, 22.389], [0.822, 6.204, 23.916], [7.819, 9.778, 20.259], [4.323, 0.961, 23.916], [6.07, 3.36, 21.902], [6.07, 8.608, 21.916], [0.829, 4.593, 20.173], [2.253, 3.505, 18.13], [0.823, 0.96, 23.917], [0.825, 3.399, 23.856], [8.004, 9.419, 15.771], [2.573, 7.351, 23.495], [4.494, 1.914, 20.011], [7.828, 6.204, 23.919], [9.572, 0.627, 22.108], [6.074, 0.633, 22.105], [9.694, 4.386, 18.101], [8.293, 6.994, 16.796], [4.236, 4.377, 20.19], [9.301, 9.535, 18.171], [9.574, 5.882, 22.101], [9.571, 8.604, 21.914], [4.322, 6.206, 23.915], [6.111, 3.088, 19.797], [7.821, 10.018, 22.401], [6.073, 2.108, 23.486], [4.514, 6.128, 15.356], [2.596, 2.684, 19.949], [7.857, 1.934, 19.97], [0.507, 9.768, 20.202], [2.573, 2.109, 23.485], [6.301, 9.58, 18.173], [2.571, 5.885, 22.1], [0.057, 9.349, 14.984], [2.602, 0.876, 18.864], [7.831, 0.467, 18.557], [7.823, 0.959, 23.921], [9.574, 7.351, 23.495], [0.823, 8.646, 23.871], [6.074, 7.353, 23.497], [3.902, 9.658, 17.071], [7.818, 8.644, 23.872], [7.823, 7.169, 19.704], [5.373, 6.156, 12.811], [6.179, 1.682, 18.051], [7.594, 9.741, 10.789], [3.308, 4.849, 13.502], [5.909, 6.881, 17.972], [4.084, 2.604, 16.443], [9.668, 3.308, 11.833], [0.342, 10.375, 11.664], [4.46, 9.795, 14.619], [0.464, 6.353, 16.299], [8.418, 0.33, 14.334], [9.948, 1.546, 14.094], [0.54, 9.015, 13.022], [7.687, 5.635, 18.076], [1.668, 1.377, 16.432], [9.856, 8.261, 16.558], [9.71, 3.074, 15.86], [1.16, 9.292, 17.305], [2.355, 6.044, 15.513], [0.49, 1.855, 11.839], [0.674, 1.963, 20.02], [5.91, 8.428, 16.049], [8.898, 9.122, 13.056]]}, "structure_after_r2SCAN": {"cell_angstrom": [10.5, 10.5, 29.0], "elements": "O Si O O O O Si O O O Si O O O Si O O Si O Si O Si O O O Si O Si Si O Si Si O O O O Si O O O O O Si O O O O O Si Si Si Si O O O O O O O O Si O O Si Si Si O O Si O Si O O Hf O Hf Hf Hf Hf O Hf O Hf Hf O O Hf O Hf O Hf O Hf O O Hf O O O Hf O Hf O O O O O O O O O O Hf O O O O O O O O O O O Hf Hf Hf O Hf O O Hf O O O O Hf O Hf O Hf O O O O O O O O O O O O O Zr O Zr Zr O Zr Pr O Zr Zr O Pr O", "tags": "01010000100110100100010101110100001000111101111011010101101111101001001111221122122112121211222211111221222112212122211112221221111212111222212111111111111111111111111", "positions_angstrom": [[2.121, 7.28, 5.079], [4.403, 1.711, 10.92], [10.264, 1.556, 7.814], [5.703, 4.127, 14.281], [2.691, 8.242, 7.569], [8.355, 8.876, 6.634], [4.831, 10.38, 5.963], [0.05, 10.174, 5.853], [7.264, 0.89, 12.75], [6.27, 8.581, 8.202], [0.687, 0.964, 6.59], [4.265, 0.807, 12.251], [1.097, 2.393, 9.946], [10.127, 7.461, 5.45], [2.464, 2.929, 16.334], [0.096, 8.623, 7.866], [5.405, 4.219, 6.229], [6.09, 7.059, 8.998], [1.073, 3.748, 7.419], [0.381, 2.865, 8.573], [3.674, 9.359, 5.384], [8.884, 3.447, 10.534], [3.021, 3.514, 5.556], [7.688, 4.406, 16.203], [0.8, 4.905, 5.095], [5.144, 7.707, 11.946], [1.566, 4.081, 15.553], [4.776, 5.354, 13.887], [0.868, 6.426, 5.663], [7.651, 6.625, 9.108], [1.425, 3.586, 5.844], [3.498, 0.993, 8.185], [4.831, 1.484, 5.489], [4.603, 10.494, 7.555], [5.952, 1.559, 10.488], [6.742, 6.724, 6.472], [9.913, 8.779, 6.404], [4.023, 2.496, 7.788], [3.483, 0.969, 9.796], [1.967, 5.064, 11.131], [6.318, 8.591, 12.678], [7.796, 4.636, 10.754], [6.857, 8.356, 6.716], [0.836, 7.162, 12.272], [7.596, 1.862, 15.468], [9.543, 3.676, 9.077], [10.022, 5.989, 10.297], [1.055, 6.288, 7.282], [0.988, 6.345, 10.887], [8.423, 6.098, 10.411], [1.317, 7.613, 8.172], [7.764, 8.73, 11.911], [0.813, 2.128, 5.441], [2.186, 10.32, 13.454], [2.126, 0.716, 7.333], [5.832, 4.345, 17.892], [4.008, 3.271, 11.245], [6.137, 9.443, 5.72], [8.47, 1.858, 10.584], [1.606, 7.298, 9.725], [3.748, 10.025, 13.038], [1.963, 2.796, 12.716], [3.814, 8.611, 12.188], [5.452, 5.758, 6.842], [7.284, 0.908, 11.138], [3.242, 7.932, 6.051], [4.287, 6.706, 6.236], [5.367, 7.461, 10.38], [4.372, 2.923, 6.244], [5.309, 5.519, 8.449], [2.778, 3.997, 12.051], [8.121, 7.216, 11.527], [4.573, 9.769, 19.982], [6.139, 3.148, 15.99], [2.516, 3.366, 21.654], [4.267, 4.78, 22.14], [4.312, 5.762, 18.412], [9.516, 3.175, 19.513], [4.266, 10.027, 22.153], [6.021, 5.892, 21.859], [5.966, 8.26, 19.581], [9.515, 3.362, 21.658], [0.766, 4.777, 22.14], [2.358, 9.951, 15.584], [2.082, 8.055, 14.727], [2.516, 0.64, 21.857], [9.376, 8.44, 19.677], [4.265, 8.653, 23.625], [0.646, 0.388, 18.376], [7.762, 3.404, 23.612], [4.481, 0.355, 18.385], [7.75, 4.498, 19.838], [9.517, 2.111, 23.242], [2.516, 8.614, 21.67], [4.263, 3.408, 23.61], [0.767, 10.025, 22.153], [9.537, 1.695, 17.756], [10.434, 7.19, 18.561], [2.675, 6.172, 17.309], [0.821, 5.55, 18.061], [4.415, 7.051, 19.808], [7.768, 4.778, 22.143], [0.766, 6.212, 23.67], [7.768, 9.825, 20.0], [4.267, 0.969, 23.67], [6.013, 3.367, 21.656], [6.014, 8.615, 21.67], [0.783, 4.634, 19.916], [2.24, 3.578, 17.878], [0.767, 0.968, 23.672], [0.769, 3.406, 23.61], [7.946, 9.611, 15.753], [2.517, 7.359, 23.249], [4.451, 1.929, 19.801], [7.772, 6.211, 23.673], [9.516, 0.634, 21.862], [6.018, 0.64, 21.859], [9.644, 4.446, 17.863], [8.238, 7.113, 16.605], [4.176, 4.395, 19.925], [9.302, 9.596, 17.979], [9.518, 5.89, 21.855], [9.514, 8.611, 21.668], [4.266, 6.213, 23.669], [6.064, 3.105, 19.547], [7.765, 10.025, 22.155], [6.017, 2.116, 23.24], [4.412, 6.316, 15.162], [2.564, 2.738, 19.696], [7.811, 1.96, 19.659], [0.472, 9.784, 19.991], [2.517, 2.116, 23.239], [6.234, 9.597, 17.968], [2.515, 5.892, 21.854], [-0.066, 9.592, 14.837], [2.558, 0.946, 18.601], [7.779, 0.493, 18.234], [7.767, 0.966, 23.675], [9.518, 7.358, 23.249], [0.767, 8.653, 23.625], [6.018, 7.361, 23.251], [3.858, 9.664, 16.887], [7.762, 8.652, 23.626], [7.76, 7.202, 19.477], [5.273, 6.266, 12.654], [6.086, 1.706, 17.789], [7.582, 9.837, 10.733], [3.248, 4.917, 13.389], [5.837, 6.905, 17.718], [4.052, 2.824, 16.116], [9.865, 3.533, 11.803], [0.293, 10.355, 11.58], [4.395, 9.849, 14.496], [0.373, 6.443, 16.074], [8.495, 0.374, 14.244], [9.953, 1.678, 13.88], [0.558, 9.035, 12.946], [7.644, 5.709, 17.85], [1.715, 1.478, 16.137], [9.831, 8.35, 16.365], [9.655, 3.203, 15.661], [1.141, 9.374, 17.088], [2.241, 6.186, 15.242], [0.469, 1.86, 11.854], [0.636, 2.01, 19.799], [5.871, 8.491, 15.875], [8.874, 9.132, 12.998]]}, "notes_on_the_results": {"known_limit": "Where our DFT code holds a lanthanide's 4f shell in the core, it uses pslibrary's PAW files with an added f projector. That projector was set by agreement with VASP, so a repeat in VASP isn't wholly independent. "}, "run_times": ["melt and quench of 2 cells with the learned potential PET-MAD, 64 runs (167 atoms): 2,138 to 7,939 s each on 4 vCPUs (AMD EPYC, Intel Xeon).", "r²SCAN relaxation in our DFT code, 128 runs (167 atoms): 136 to 1,283 s each on 16 vCPUs (AMD EPYC, Intel Xeon).", "HSE06 single point in our DFT code, 4 runs (167 atoms): 531 to 1,352 s each on 16 vCPUs (AMD EPYC, Intel Xeon)."]}